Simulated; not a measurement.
{"formula": "LaCeCd2As2O2", "space_group": "P4mm", "property": "electric field gradients and quadrupole couplings", "method": {"name": "r²SCAN", "program": "dft", "known_error": "In our tests on 74 crystals, none a known magnet or with a U, 83 quadrupole couplings lay typically 10% from the measured ones, but small ones can be far off, and in four salts with nearly degenerate d orbitals Fe's Mössbauer splittings were mostly 1.6 to 3 times too large."}, "notes": ["The gradients are for atoms at rest. Vzz is the tensor's principal value of largest size. A coupling is the size of eQVzz/h, for the isotope's tabulated quadrupole moment Q (Stone, IAEA, INDC(NDS)-0833, 2021). A site's number counts its element's sites in the structure's order.", "Spin–orbit coupling is left out, which can move the gradients at and beside Ce. In our tests it moved some heavy elements' by next to nothing, and Bi's in Bi₂Se₃ by over half.", "The remaining notes are on the crystal's structure and ground state.", "r²SCAN leaves the 4f electron of trivalent Ce at the Fermi level, which can make an insulator a metal. A partly filled 4f shell has several states in r²SCAN, and a calculation can end in one that is up to 0.1 eV per atom above the lowest.", "Beside the open 4f shell of trivalent Ce, Eu or Yb, the gap in r²SCAN usually opens at the 4f levels, and was 4 to 8 times too narrow in our tests on five oxides.", "r²SCAN can choose the wrong magnetic order, or give one to a crystal that really has none."], "caution": "The crystal's structure or ground state is in some doubt; see the notes after the results.", "structure": {"cell": {"a": 4.211, "c": 9.274}, "sites": [["La", "1a", 0, 0, 0], ["Ce", "1b", 0.5, 0.5, 0.2475], ["Cd", "2c", 0.5, 0, 0.6233], ["As", "1a", 0, 0, 0.4317], ["As", "1b", 0.5, 0.5, 0.816], ["O", "2c", 0.5, 0, 0.1265]], "relaxed_in": "r²SCAN", "starting_structure": "a calculated one from the Open Quantum Materials Database"}, "values": {"sites": {"La": {"Vzz_1e21_V_per_m2": 12.3, "asymmetry": 0.06, "isotope": "139La", "quadrupole_coupling_size_MHz": 61.1, "highest_NQR_line_MHz": 13.1}, "Ce": {"Vzz_1e21_V_per_m2": null}, "Cd": {"Vzz_1e21_V_per_m2": -2.28, "asymmetry": 0.36}, "As1": {"Vzz_1e21_V_per_m2": 5.66, "asymmetry": 0.03, "Vzz_axis": "along c", "isotope": "75As", "quadrupole_coupling_size_MHz": 42.5, "highest_NQR_line_MHz": 21.3}, "As2": {"Vzz_1e21_V_per_m2": 5.81, "asymmetry": 0.0, "Vzz_axis": "along c", "isotope": "75As", "quadrupole_coupling_size_MHz": 43.7, "highest_NQR_line_MHz": 21.9}, "O": {"Vzz_1e21_V_per_m2": 0.39, "asymmetry": 0.25, "isotope": "17O", "quadrupole_coupling_size_MHz": 0.24, "highest_NQR_line_MHz": 0.071}}}, "ground_state": {"method": "r²SCAN", "program": "dft", "energy_above_hull_meV_per_atom": 0, "magnetic_order": "ferromagnetic", "kind_of_order_is_decided_in_this_method": false}, "notes_on_the_results": {"notes": ["In 10²¹ V/m², Vzz comes out as +11.5 (asymmetry 0.20) at Ce. That isn't given as a value, since the f shell may be partly filled, and this calculation can't be relied on for which of its orbitals are filled.", "By Löwdin's projections, As1's p orbital along the axis of Vzz holds 1.43 electrons, and the two across it 1.49 each on average; As2's p orbital along the axis of Vzz holds 1.43 electrons, and the two across it 1.49 each on average. These counts move charge from anions to cations, so they compare only between sites with like neighbours, and to about 0.03 electron. In our tests an imbalance of under 0.2 electron followed the gradient poorly.", "The gradients are those of the magnetic state, whose order, uneven filling of the orbitals or slight distortion can give a site a gradient or an asymmetry that the structure's symmetry forbids. Where it makes a site's atoms differ, the largest is given. Vzz runs from +0.15 to +0.39 at O. An NQR line leaves out the hyperfine field of that order, which would split it.", "The remaining notes are on the crystal's structure and ground state.", "The magnetic order is undecided, since the lowest states are too close to rank with confidence.", "The gap depends on the order: in r²SCAN and on the same k-points, another state, with opposed spins and no net moment, has a gap that is 0.16 eV wider.", "In its magnetic order, a distortion shifts atoms by up to 0.03 Å, which is averaged out in the structure that is given.", "The search for the ground state has two passes, and its times and messages cover both. That descent is used where it ends clearly lower. The competing phases had no such descent, so a magnetic one may have a lower state too, which would raise the crystal against it.", "The filling of the orbitals can lower the symmetry, and so split sites and k-points that would be equivalent. The space group, polarity and names of k-points here are those of the structure with any slight distortion averaged out. To within 0.01 Å, the relaxed atoms themselves have the space group Pm."]}, "run_times": {"this_property": ["r²SCAN single point with electric field gradients (8 atoms, 240 k-points, spin-polarised): 15 min on 4 vCPUs (Intel Xeon).", "r²SCAN single point (8 atoms, 240 k-points, spin-polarised): 7.6 min on 4 vCPUs (Intel Xeon).", "Together these used 91 vCPU-minutes."]}}